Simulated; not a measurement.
{"property": "capture of carriers at a defect's level", "host": "α-quartz SiO₂", "formula": "SiO2", "space_group": "P3_221", "defect": "a vacancy of Si next to an interstitial Li", "symbol": "v_Si–Li_i", "level": "(-2/-3)", "series": ["Capture at the levels of v_Si–Li_i in α-quartz SiO₂", "Capture at the (-2/-3) level of v_Si in α-quartz SiO₂, alone and with a neighbouring defect", "Capture at the (-2/-3) level of Li_i in α-quartz SiO₂, alone and with a neighbouring defect"], "method": "Every value is calculated by DFT, and not measured, in our plane-wave PAW DFT code. Each is under its method's name: the screened hybrid HSE06; DD-r²SCAN, which is r²SCAN with a share of 1/ε∞ = 0.417 of unscreened exact exchange; the middle-range hybrid HISS; or plain r²SCAN, whose gap is too narrow. The cell has 144 sites, on r²SCAN's lattice, with one mean-value k-point and smooth cutoffs centred on 510 eV (HSE06 and HISS) and 540 eV (DD-r²SCAN and r²SCAN). Each charge's start came from a search of many sites, shapes and spins in r²SCAN and HSE06, on an earlier build. HSE06 relaxed those starts. To find two states that a downhill path joins, one charge's structure is then given the other charge and relaxed. Each method relaxed both states at those spins, and followed each along the line through the minima, with closed shells kept unpolarised. Lower electronic states were searched for at both minima's structures, and not at the other points. The points take a looser SCF tolerance than the default, which moved a test's energy by under 0.2 meV. Where the carrier leaves its orbital on the defect, the difference of the two curves is extended as a straight line. Levels have Kumagai and Oba's correction (Phys. Rev. B 89, 195205), and count from that method's own band edges. The ions beyond the cell are added, as a second vibration that a point charge displaces, to the relaxation energies, Huang–Rhys factors, light, barriers and cross-sections. Cross-sections follow Alkauskas, Yan and Van de Walle (Phys. Rev. B 90, 075202), on each method's anharmonic curves. All take HSE06's electron–phonon coupling with the bands within 26 meV of the edge, uncorrected for the cell's charge, and a point charge's Sommerfeld factor at HSE06's harmonic mean mass. That analysis is by our own code. There is no spin–orbit coupling, dispersion term, vibrational entropy or narrowing of the gap by vibrations.", "lab_check": {"result": "This kind missed most of the marks that were set before it was compared with measurements. Only its levels passed. The figures are HSE06's, mostly for Si, Ge and GaN, and no gate oxide or silicon nitride was checked.", "levels": "Passed in HSE06 and DD-r²SCAN, and missed in the other two. 55 of 57 were found, and missed by 0.13 eV on average (10% of the gap), and by up to 0.67. DD-r²SCAN's missed by 0.13, HISS's by 0.18 and r²SCAN's by 0.28. Differences within a host missed by 0.14 eV, which is 90% of their mean size, though those over 0.2 eV had the right sign in 93% of pairs. The only three in oxides (Ga₂O₃ and ZnO) were all about 0.4 eV too shallow (34 to 71% of their depth). HSE06's gaps of GaN and AlN are 8% too narrow, and the other hybrids' 5 to 16% too wide. Oxides' gaps may be further off.", "relaxation_energies": "Missed. 20 were too large by 0.17 eV on average (53% of the measured mean), as an offset and not a factor, and the other hybrids' were larger still. In GaN about 0.07 eV of that comes from how the measured ones are defined. Changes within a host were good to 28%, and those over 0.1 eV had the right sign in 96% of pairs. Ten phonon energies were 37% too low, largely as they leave out the ions beyond the cell.", "light": "Missed. All 16 energies were too low, by 0.45 eV on average (17%; DD-r²SCAN's missed by 12% and HISS's by 11%) and by up to 1.3 in ZnO, though changes over 0.2 eV within a host all had the right sign. Ten widths in GaN were within 11% on average, but their order was unreliable.", "cross_sections": "Missed badly. 30 of 44 got a value. The 16 that release under three times their relaxation energy were off by a median factor of 10, and by up to 10⁵. The other 14 were off by a median factor of about 6,000, and by up to 10¹⁰ or more, nearly all too low, as were all 7 at attractive centres.", "barriers": "Missed. The cross-sections' own had a value for only 11, which missed by 0.02 eV on average, or as much as their size. Of the 16 classical barriers on the curves, 8 were under 0.1 eV, and the rest were 0.12 to 2.3 eV. So a high barrier or a small cross-section here doesn't show that the real capture is slow."}, "known_error": "A random sample, of 69 levels of 25 defects, was repeated in HSE06 in a cell about twice as large, at one k-point. In gaps over 2 eV the levels moved by 0.3% of the gap on average, the relaxation energies by 1.5% of their mean and the barriers by 5% of theirs. In narrower gaps those were 1.3%, 7% and 27%, the last mostly in a few cases. Cross-sections typically moved under twofold, but at worst by over 10⁵ (in Ge). By the later, fuller set of those repeats, about one in nine distances between the minima, and one in seven Huang–Rhys factors, moved by 10% or more. Searching 26 crossings in all coordinates changed their barriers by about 20% of their mean, and lowered 5 by over 0.1 eV. In a small cell, VASP's HSE06 repeated 172 sums of the two relaxation energies to 0.3% of their mean in the wider gaps, and to 0.5% in the narrower. In one more it ended in another electronic state, and was 55% higher. A barrier that rests on an extended curve is rough. Searching 61 defects again, with three times the random moves, found a lower state at 7 of their 183 stable charges (4%).", "definitions": "Q is the mass-weighted distance along the straight line from the higher charge's minimum (x = 0) to the lower's (x = 1). A charge's relaxation energy is its energy at the other's structure above its own minimum. Its phonon energy is from the cell's curvature along Q about that minimum, and its Huang–Rhys factor counts the phonons in its relaxation. A barrier on the curves is the least classical energy at which the two states meet, with the carrier at its band's edge. Tunnelling or a crossing off the line can make a real activation energy far lower, and a repulsive centre's field adds to it. Marcus's is (released − λ)²/4λ, for the mean relaxation energy λ, where the two are within twofold. A capture is inverted if it releases more than the final charge's relaxation energy. Light's energies are vertical ones, between the level and that band's edge. They're given where they lie in the gap and both charges keep the carrier on the defect, and don't show that it glows. A width is at half height, for a Gaussian. It takes one vibration along the line for all those in the cell, and so is narrower than they would give wherever soft and stiff ones both take part. A cross-section is for direct capture by many phonons alone, into one final structure, and is the coefficient over √(3kT/m), with the density-of-states mass. It leaves out capture through excited or hydrogen-like states, other vibrations, Auger capture and light, so a real one can be far larger. The carrier is taken to be in its band, though many oxides trap holes by themselves. A host's atom between the sites, with an empty site beside it, has sometimes just swung aside by about 1 Å, with its bonds whole. A small v is a vacancy.", "notes_with_values_in_HSE06_unless_they_name_another_method": ["Some of these results are doubtful; see the notes after them."], "band_gap_eV": {"HSE06": 7.82, "DD-r²SCAN": 10.58, "HISS": 8.97, "r²SCAN": 6.61}, "level_above_valence_band_eV": {"HSE06": 4.85, "DD-r²SCAN": 6.71, "HISS": 5.52, "r²SCAN": 4.05}, "distance_between_the_minima_u½Å": {"HSE06": 4.86, "DD-r²SCAN": 4.44, "HISS": 4.78, "r²SCAN": 4.33}, "longest_move_of_an_atom_Å": {"HSE06": 0.5, "DD-r²SCAN": 0.39, "HISS": 0.4, "r²SCAN": 0.46}, "part_of_each_relaxation_energy_from_ions_beyond_the_cell_eV": 0.33, "states": [{"charge": -2, "net_spin_μB": 1, "structure_in_HSE06": "One Li lies 0.40 Å from a 4-fold site of Si, with 4 O at 1.78 to 1.90 Å.", "relaxation_energy_eV": {"HSE06": 1.01, "DD-r²SCAN": 1.55, "HISS": 1.41, "r²SCAN": 0.67}, "phonon_energy_meV": {"HSE06": 23, "DD-r²SCAN": 25, "HISS": 24, "r²SCAN": 20}, "Huang_Rhys_factor": {"HSE06": 33.0, "DD-r²SCAN": 52.0, "HISS": 48.0, "r²SCAN": 19.0}}, {"charge": -3, "net_spin_μB": 0, "structure_in_HSE06": "One Li lies on a 4-fold site of Si, with 4 O at 1.87 to 1.89 Å.", "relaxation_energy_eV": {"HSE06": 1.83, "DD-r²SCAN": 1.87, "HISS": 1.92, "r²SCAN": 1.59}, "phonon_energy_meV": {"HSE06": 22, "DD-r²SCAN": 26, "HISS": 24, "r²SCAN": 23}, "Huang_Rhys_factor": {"HSE06": 71.0, "DD-r²SCAN": 62.0, "HISS": 70.0, "r²SCAN": 58.0}}], "electron_capture": {"reaction": "v_Si–Li_i(-2) + e⁻ → v_Si–Li_i(-3)", "centre": "repulsive", "energy_released_eV": {"HSE06": 2.97, "DD-r²SCAN": 3.87, "HISS": 3.46, "r²SCAN": 2.56}, "Marcus's_barrier_eV": {"HSE06": 0.42, "DD-r²SCAN": 0.69, "HISS": 0.48}, "emitted_light_eV": {"HSE06": 1.14, "DD-r²SCAN": 2.01, "HISS": 1.54, "r²SCAN": 0.97}, "its_width_at_0_K_eV": {"HSE06": 0.69, "DD-r²SCAN": 0.67, "HISS": 0.68, "r²SCAN": 0.67}, "absorbed_light_that_frees_the_carrier_eV": {"HSE06": 3.98, "DD-r²SCAN": 5.43, "HISS": 4.87, "r²SCAN": 3.23}, "doubts_on_the_cross_section": "A point charge overstates the repulsion of so heavy or weakly screened a carrier.", "direct_multiphonon_cross_section_at_300_K_cm²": {"HSE06": 1.1e-24, "DD-r²SCAN": "under 1e-24", "HISS": "under 1e-24", "r²SCAN": 2e-24}, "in_HSE06": {"coupling_eV_per_u½Å": 0.012, "coupling_taken_at": "v_Si–Li_i(-3)", "Sommerfeld_factor_at_300_K": 1.3e-08, "coefficient_at_300_K_cm³_per_s": 1.9e-17, "cross_section_cm²": {"150 K": "under 1e-24", "450 K": 3.1e-23}}}, "hole_capture": {"reaction": "v_Si–Li_i(-3) + h⁺ → v_Si–Li_i(-2)", "centre": "attractive", "energy_released_eV": {"HSE06": 4.85, "DD-r²SCAN": 6.71, "HISS": 5.52, "r²SCAN": 4.05}, "barrier_rests_on_an_extended_curve_in": "DD-r²SCAN and HISS", "barrier_on_the_curves_eV": {"HSE06": "not found, as the level stops moving", "DD-r²SCAN": "over 2.5", "HISS": "over 2.5", "r²SCAN": "not found, as the level stops moving"}, "Marcus's_barrier_eV": {"HSE06": 2.07, "DD-r²SCAN": "over 2.5", "HISS": 2.23}, "emitted_light_eV": {"HSE06": 3.85, "DD-r²SCAN": 5.15, "HISS": 4.11, "r²SCAN": 3.38}, "its_width_at_0_K_eV": {"DD-r²SCAN": 0.58, "r²SCAN": 0.49}, "absorbed_light_that_frees_the_carrier_eV": {"HSE06": 6.69, "DD-r²SCAN": 8.57, "HISS": 7.43, "r²SCAN": 5.64}, "doubts_on_the_cross_section": "An attractive centre often captures much faster through its hydrogen-like states.", "direct_multiphonon_cross_section_at_300_K_cm²": {"DD-r²SCAN": "under 1e-24", "HISS": "under 1e-24"}, "in_HSE06": {"coupling_eV_per_u½Å": 0.014, "coupling_taken_at": "v_Si–Li_i(-2)", "Sommerfeld_factor_at_300_K": 190.0}}, "agreement_between_methods": {"the_level_lies": {"in the gap's upper half": "HSE06, DD-r²SCAN, HISS and r²SCAN"}, "the_lower_barrier_on_the_curves_is": {"the electron's": "DD-r²SCAN and HISS"}, "the_electron's_capture_is": {"inverted": "HSE06, DD-r²SCAN, HISS and r²SCAN"}, "the_hole's_capture_is": {"inverted": "HSE06, DD-r²SCAN, HISS and r²SCAN"}, "range_of_λ_among_the_hybrids_as_percent_of_its_mean": 18}, "atoms_in_HSE06": {"orbital_that_takes_the_carrier": "By Löwdin's projections at x = 0.4 and one k-point, which can make like atoms differ, it has 55% on O4 (mostly p) and 33% on O3 (mostly p), and 0% on the half of the atoms that is furthest from the defect.", "bonds_and_near_distances_that_change_most_Å_from_-2_to_-3": ["O3–O4 2.32 → 3.05", "O1–Li1 1.784 → 1.872", "O2–Li1 1.813 → 1.886", "O4–Si2 1.597 → 1.531", "Si1–O3 1.582 → 1.534", "Si2–O5 1.613 → 1.660", "O6–Si2 1.625 → 1.667"], "columns": "atom | place at x = 0, in Å from the defect's middle | move to x = 1, in Å | moments at x = 0 and 1, in μB | Bader charges likewise", "nearest_atoms": ["Li1 | 0.00 0.00 0.00 | 0.17 0.19 0.21 | 0.00 0.00 | 0.89 0.89", "O1 | -0.55 -1.53 0.73 | -0.04 0.06 -0.11 | 0.00 0.00 | -1.63 -1.63", "O2 | -0.85 0.85 -1.36 | 0.08 0.08 0.10 | 0.00 0.00 | -1.63 -1.63", "O3 | 1.84 0.26 -0.06 | 0.14 -0.24 -0.15 | 0.32 0.00 | -1.36 -1.63", "O4 | 0.30 1.37 1.28 | -0.30 0.00 0.39 | 0.59 0.00 | -1.12 -1.63", "Si1 | 2.56 0.64 -1.42 | 0.07 -0.08 -0.07 | 0.03 0.00 | 3.31 3.30", "Si2 | 1.17 2.52 1.97 | -0.20 -0.03 0.07 | 0.03 0.00 | 3.33 3.31", "O5 | 2.11 3.27 0.90 | -0.18 -0.09 -0.02 | 0.00 0.00 | -1.68 -1.68", "O6 | 2.12 1.99 3.16 | -0.05 0.09 0.04 | 0.00 0.00 | -1.68 -1.68"]}, "curves_in_HSE06": {"columns": "x | Q in u½Å | the cell's energy in eV above its own minimum, of v_Si–Li_i(-2) | of v_Si–Li_i(-3). Brackets mark a point that the curve leaves out, as one charge's electrons are changing their state there or before it, and a dash one that wasn't obtained.", "points": ["-1.00 | -4.84 | 2.666 | (8.226)", "-0.80 | -3.87 | 1.463 | 6.382", "-0.58 | -2.80 | 0.655 | 4.489", "-0.34 | -1.64 | 0.192 | 2.950", "0.00 | 0.00 | 0.000 | 1.501", "0.20 | 0.97 | 0.052 | 0.922", "0.40 | 1.94 | 0.189 | 0.503", "0.60 | 2.92 | 0.375 | 0.219", "0.80 | 3.89 | 0.526 | 0.054", "1.00 | 4.86 | 0.676 | 0.000", "1.32 | 6.42 | 1.012 | 0.138", "1.67 | 8.11 | (1.581) | 0.606", "2.01 | 9.76 | – | 1.411", "2.36 | 11.45 | – | 2.614"]}, "host_crystal": {"primitive_cell_Å": ["4.9192 0.0000 0.0000", "-2.4596 4.2602 0.0000", "0.0000 0.0000 5.4160"], "supercell_matrix": [[-2, 1, 0], [-2, -3, 0], [2, 1, 2]], "nearest_image_Å": 13, "means_over_directions_in_r²SCAN": {"optical_permittivity": 2.4, "static_permittivity": 4.5, "mean_longitudinal_optical_phonon_meV": 124}, "masses_of_one_band_and_valley_in_HSE06": {"electron": {"density_of_states": 0.49, "harmonic_mean": 0.49}, "hole": {"density_of_states": 4.2, "harmonic_mean": 3.0}}}, "notes_on_the_results": {"notes_with_values_in_HSE06_unless_they_name_another_method": ["This v_Si–Li_i(-3) lies 0.06 eV above the lowest that was found at that charge. The level between the two charges' lowest states is at 4.79 eV from the valence band's edge.", "In HSE06, DD-r²SCAN, HISS and r²SCAN the charge correction of v_Si–Li_i(-3) is large or fits poorly, so the level is less sure.", "In HSE06 and r²SCAN the level stops moving along the line before it reaches the valence band. An excited state, which an extended curve may follow, or other motions could still take it there, so this doesn't show that holes are captured slowly.", "In HSE06 the carrier moves to other atoms on the way to the valence band, and the curves follow it. Its first orbital might still reach the band.", "In HISS the carrier changes its orbital on the defect between the minima. The curves keep to one orbital, so barriers beyond that change are less sure.", "A level that involves a strongly relaxed state can depend on the cell. "]}, "run_times": ["HSE06 relaxation and search for lower electronic states in our DFT code, 3 runs (144 atoms): 19 to 23 s each on one H100.", "HSE06 in our DFT code: both charges' relaxations, the points of both curves, and the searches for lower electronic states (144 atoms): 146 s on one H100.", "HSE06 relaxation of the perfect supercell, and band edges in the primitive cell, in our DFT code (144 atoms): 15 s on one H200.", "HSE06 electron–phonon couplings with the band edges in our DFT code (144 atoms): 116 s on one H100.", "DD-r²SCAN in our DFT code: both charges' relaxations, the points of both curves, and the searches for lower electronic states (144 atoms): 244 s on one H100.", "DD-r²SCAN relaxation of the perfect supercell, and band edges in the primitive cell, in our DFT code (144 atoms): 14 s on one H200.", "HISS in our DFT code: both charges' relaxations, the points of both curves, and the searches for lower electronic states (144 atoms): 201 s on one H100.", "HISS relaxation of the perfect supercell, and band edges in the primitive cell, in our DFT code (144 atoms): 24 s on one H200.", "r²SCAN in our DFT code: both charges' relaxations, the points of both curves, and the searches for lower electronic states (144 atoms): 610 s on 32 vCPUs (AMD EPYC 9755).", "r²SCAN relaxation of the perfect supercell, and band edges in the primitive cell, in our DFT code (144 atoms): 10 s on 32 vCPUs (AMD EPYC)."]}